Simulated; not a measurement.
{"formula": "CuInSiSe4", "space_group": "I-4", "property": "band gap", "method": {"name": "HSE06, without phonons or spin–orbit coupling, but for the values that name the coupling", "program": "dft", "known_error": "In our tests on 80 compounds of Cu or Ag, HSE06 missed the measured gap by 0.35 eV on average, and was usually too narrow."}, "structure": {"cell": {"a": 5.78, "c": 10.32}, "sites": [["Cu", "2a", 0, 0, 0], ["In", "2b", 0, 0, 0.5], ["Si", "2c", 0, 0.5, 0.25], ["Se", "8g", 0.2279, 0.2422, 0.1402]], "relaxed_in": "r²SCAN+rVV10", "starting_structure": "a calculated one, made by putting other elements into a structure from the Materials Project or the Crystallography Open Database and relaxing it with the learned potential PET-OMat"}, "values": {"band_gap_eV": 2.19, "gap_type": "direct", "valence_top_at": "Γ", "conduction_bottom_at": "Γ", "least_direct_gap_eV": 2.19, "band_gap_with_spin_orbit_eV": 2.14}, "ground_state": {"method": "r²SCAN+rVV10", "program": "dft", "energy_above_hull_meV_per_atom": 0, "band_gap_eV": 1.45, "magnetic_order": "none"}, "notes_on_the_results": {"notes": ["The gap with spin–orbit coupling is HSE06's, less the 0.05 eV that the coupling takes from the gap in r²SCAN on this structure."]}, "run_times": {"this_property": ["HSE06 single point with band energies (7 atoms, 5×5×5 k-mesh, bands at 6 k-points): 96 s on 16 vCPUs (Intel Xeon).", "r²SCAN single point, 2 runs (7 atoms): 7 s (4×4×4 k-mesh) and 16 s (245 k-points) on 4 vCPUs (AMD EPYC).", "r²SCAN single point with band energies, 2 runs (7 atoms, 4×4×4 k-mesh): 8 s (bands at 3 k-points) and 15 s (bands at 62 k-points) on 4 vCPUs (AMD EPYC).", "r²SCAN+SOC single point with band energies (7 atoms, 4×4×4 k-mesh, with a search for the band edges over many further k-points): 19 s on 16 vCPUs (AMD EPYC).", "Together these used 34 vCPU-minutes.", "Of these, the runs added for a study of the band edges with spin–orbit coupling (methods run: r²SCAN, r²SCAN+SOC) used 8.1 vCPU-minutes.", "A calculation may also rest on runs that weren't added for it."]}}